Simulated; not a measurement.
{"formula": "Hf3ZrC2", "space_group": "R-3m", "property": "relaxed structure and formation energy", "method": {"name": "r²SCAN", "program": "dft", "known_error": "On alloys and other crystals with few anions or none in our tests, it missed measured formation enthalpies by 0.05 eV per atom and volumes by 1.5% on average. Its competing phases and elements may have used any of our builds. Put on one zero, their energies agreed within 0.13 meV per atom in nine of ten, but about one magnetic run in fifty ended in another state."}, "notes": ["A learned potential took the relaxation's first steps, and DFT finished it. No distortion of lower symmetry was looked for, except any that an order of spins or orbitals brings, so the crystal may be unstable against one.", "The values with spin–orbit coupling rest on a further run, with no atom moved. All the others leave it out.", "The hull is built from a list of measured and predicted phases of these elements, in the same method. Most of those were relaxed by a learned potential and then loosely by DFT, which in a few left the potential's cell as it was.", "In our tests the cohesive energies of 22 transition metals missed by 0.4 eV per atom on average, and a compound carries its elements' errors in proportion.", "The states at the Fermi level are averaged over about 0.1 eV.", "A label such as C1 counts that element's sites, in the structure's order.", "The formation energy is relative to hcp Hf, ω-Zr (lower in r²SCAN than its usual form) and graphite.", "Our list of phases has no other structure of this formula, so none was compared."], "structure": {"cell": {"a": 6.594, "c": 15.841}, "sites": [["Hf", "18h", 0.1655, 0.8345, 0.5891], ["Zr", "6c", 0, 0, 0.2515], ["C", "3a", 0, 0, 0], ["C", "9e", 0.5, 0, 0]], "relaxed_in": "r²SCAN", "before_relaxation": {"source": "a calculated one from the Alexandria database", "space_group": "R-3m", "cell": {"a": 6.604, "c": 15.879}, "sites": [["Hf", "18h", 0.1657, 0.8343, 0.5888], ["Zr", "6c", 0, 0, 0.2513], ["C", "3a", 0, 0, 0], ["C", "9e", 0.5, 0, 0]]}}, "values": {"formation_energy_eV_per_atom": -0.732, "energy_above_hull_meV_per_atom": 44, "cohesive_energy_eV_per_atom": 7.4, "band_gap_eV": 0.0, "states_at_fermi_level_per_eV_per_atom": 0.57, "unenhanced_sommerfeld_coefficient_mJ_per_K2_per_mol_of_atoms": 1.33, "density_g_per_cm3": 10.87, "volume_Å3_per_atom": 16.57, "magnetic_order": "none", "formation_energy_with_spin_orbit_eV_per_atom": -0.733, "band_gap_with_spin_orbit_eV": 0.0, "states_at_fermi_level_with_spin_orbit_per_eV_per_atom": 0.58, "dimensions_of_bonding": 3, "is_polar": false, "nearest_neighbours_Å": {"Hf–C": 2.26, "Zr–C": 2.3}, "neighbours": {"Hf": "3 C (2 at 2.26 and 1 at 2.28 Å), 8 Hf at 3.12 to 3.40 Å and 4 Zr (1 at 3.15, 2 at 3.30 and 1 at 3.36 Å)", "Zr": "3 C at 2.30 Å and 12 Hf (3 at 3.15, 6 at 3.30 and 3 at 3.36 Å)", "C1": "6 Hf at 2.28 Å [CHf₆ octahedron, angles 86 to 94°]", "C2": "4 Hf at 2.26 Å and 2 Zr at 2.30 Å [CHf₄Zr₂ octahedron]"}, "lowest_mixture_of_other_formulas": [{"formula": "Hf3C2", "space_group": "Fddd", "share_of_atoms": 0.75, "formation_energy_eV_per_atom": -0.929, "structure_is_from": "Alexandria"}, {"formula": "HfZr2", "space_group": "P6/mmm", "share_of_atoms": 0.15, "formation_energy_eV_per_atom": -0.03, "structure_is_from": "OQMD"}, {"formula": "Zr2C", "space_group": "Fd-3m", "share_of_atoms": 0.1, "formation_energy_eV_per_atom": -0.741, "structure_is_by_analogy": true}], "energy_above_that_mixture_meV_per_atom": 44}, "notes_on_the_results": {"notes": ["Through its 3 C, Hf shares edges with 2 Hf and 1 Zr, and corners with 7 Hf (Hf–C–Hf 93 to 180°) and 2 Zr. Through its 3 C, Zr shares edges with 3 Hf, and corners with 6 Hf and 3 Zr (Zr–C–Zr 180°).", "No lower state came from starting with parallel spins."]}, "run_times": {"relaxation_and_ground_state": ["The learned potential PET-MAD, first guess at the structure, which DFT may not use (12 atoms): 9 s on 4 vCPUs (AMD EPYC).", "r²SCAN single point, 5 runs (12 atoms): from 14 s (196 k-points, light settings) to 27 s (8×8×8 k-mesh) on 4 vCPUs (AMD EPYC), summing to 1.9 min.", "r²SCAN relaxation (12 atoms, 6×6×6 k-mesh, 5 steps): 10 s on 16 vCPUs (AMD EPYC).", "r²SCAN single point with band energies (12 atoms, 6×6×6 k-mesh, bands at 116 k-points): 10 s on 16 vCPUs (AMD EPYC).", "r²SCAN single point with density of states (12 atoms, 98 k-points, 784-point k-mesh for the density of states): 8 s on 16 vCPUs (AMD EPYC).", "r²SCAN+SOC single point with density of states (12 atoms, 98 k-points, 784-point k-mesh for the density of states): 23 s on 16 vCPUs (AMD EPYC).", "Together these used 22 vCPU-minutes."]}}